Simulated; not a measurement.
{"formula": "C14H10ClN3S", "space_group": "P-1", "property": "Bader charges", "method": {"name": "r²SCAN+rVV10, with Bader's analysis of the density", "program": "our DFT code", "known_error": "In our tests on over 100 crystals, our DFT code's and VASP's mean charges of an element differed by 0.01 e in the median, and by about 0.3 e at most, in perchlorates, where our DFT code's match a calculation with all the electrons."}, "notes": ["Sites are numbered by element in the order of the structure's list, and are given only where an element's atoms differ by 0.05 e or more.", "A Bader charge is not an oxidation state: in a salt it's usually smaller, and in an alloy it also counts how the atoms share the space.", "Our own script averages the atoms' charges, and gives any maximum of the density on a bond between two like atoms of a non-metal or metalloid to those atoms.", "The remaining notes are on the crystal's structure and ground state.", "In a crystal of molecules, the gap in r²SCAN+rVV10 was typically 35 to 45% narrower than by G₀W₀ in our tests."], "structure": {"cell": {"a": 6.854, "b": 9.494, "c": 10.653, "alpha": 96.24, "beta": 107.21, "gamma": 94.42}, "sites": [["C", "2i", 0.0354, 0.2441, 0.4845], ["C", "2i", 0.0219, 0.1151, 0.8539], ["C", "2i", 0.0412, 0.6361, 0.3253], ["C", "2i", 0.0737, 0.1381, 0.1743], ["C", "2i", 0.0771, 0.9776, 0.8544], ["C", "2i", 0.0921, 0.7409, 0.4365], ["C", "2i", 0.1378, 0.4581, 0.7004], ["C", "2i", 0.1662, 0.6171, 0.2361], ["C", "2i", 0.1843, 0.8648, 0.1756], ["C", "2i", 0.2129, 0.3381, 0.5124], ["C", "2i", 0.2627, 0.4465, 0.6193], ["C", "2i", 0.2801, 0.1163, 0.2048], ["C", "2i", 0.3372, 0.9791, 0.2054], ["C", "2i", 0.3385, 0.6582, 0.0937], ["H", "2i", 0.0074, 0.8386, 0.6003], ["H", "2i", 0.0314, 0.2457, 0.1729], ["H", "2i", 0.1393, 0.2056, 0.8789], ["H", "2i", 0.1781, 0.5407, 0.7855], ["H", "2i", 0.2381, 0.9611, 0.8814], ["H", "2i", 0.3095, 0.3271, 0.4485], ["H", "2i", 0.3976, 0.2067, 0.2286], ["H", "2i", 0.3996, 0.5214, 0.6402], ["H", "2i", 0.3905, 0.4408, 0.0726], ["H", "2i", 0.4971, 0.9604, 0.23], ["N", "2i", 0.218, 0.4933, 0.1988], ["N", "2i", 0.2364, 0.7221, 0.1743], ["N", "2i", 0.3211, 0.5204, 0.1114], ["S", "2i", 0.4523, 0.7338, 0.9943], ["Cl", "2i", 0.3252, 0.8486, 0.4859]], "relaxed_in": "r²SCAN+rVV10", "starting_structure": "a measured one from the Crystallography Open Database"}, "values": {"mean_charges_e": {"C": 0.14, "H": 0.12, "N": -0.97, "S": -0.02, "Cl": -0.24}, "charges_of_unlike_sites_e": {"C1": 0.02, "C2": -0.02, "C3": 0.05, "C4": -0.04, "C5": -0.02, "C6": 0.05, "C7": -0.02, "C8": 1.06, "C9": 0.31, "C10": -0.02, "C11": -0.02, "C12": -0.03, "C13": 0.01, "C14": 0.68, "H1": 0.09, "H2": 0.08, "H3": 0.08, "H4": 0.09, "H5": 0.08, "H6": 0.07, "H7": 0.05, "H8": 0.06, "H9": 0.5, "H10": 0.07, "N1": -0.73, "N2": -1.31, "N3": -0.88}, "mean_basin_volumes_Å3": {"C": 10.5, "H": 6.4, "N": 13.6, "S": 31.2, "Cl": 30.8}}, "ground_state": {"method": "r²SCAN+rVV10", "program": "our DFT code", "energy_above_hull_meV_per_atom": 279, "magnetic_order": "none"}, "notes_on_the_results": {"notes": ["The basins leave out 4% of the cell, where the density is under 0.001 electrons per bohr³.", "The remaining notes are on the crystal's structure and ground state.", "Its volume ends 7% smaller than in the measured structure from which it began. The calculation leaves out thermal and zero-point expansion."]}, "run_times": {"this_property": ["Our DFT code, r²SCAN+rVV10 single point with Bader charges (58 atoms, 72 k-points): 89 s on 16 vCPUs (Intel Xeon)."]}}